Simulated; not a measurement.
{"formula": "Rb2OsO3", "space_group": "P6_3/m", "property": "magnetic ground state among collinear orders", "method": {"name": "r²SCAN+rVV10", "program": "dft", "known_error": "On insulators without a U in our tests, it told rightly whether a magnet has a net moment or is an antiferromagnet in 124 of 135, missed measured ordered moments by 0.4 μB on average, and gave an order to 9 of 22 that really have none. Its competing phases and elements may have used any of our builds. Put on one zero, their energies agreed within 0.13 meV per atom in nine of ten, but about one magnetic run in fifty ended in another state."}, "notes": ["The moments are spins alone, and a site's is that within a sphere whose radius is about 0.4 of its atom's shortest bond. That holds only a third to three quarters of a 4d or 5d ion's spin.", "The values with spin–orbit coupling rest on a further run, with no atom moved and the spins started along c. All the others leave it out.", "Without a U, the gap in r²SCAN+rVV10 of a compound with moments on an open d shell can be several times too narrow.", "With spin–orbit coupling a gap in r²SCAN+rVV10 is usually too narrow, so it needn't be nearer the real one than the gap without.", "The magnetic orders were compared without spin–orbit coupling, which is strong on Os, and can change which is lowest."], "caution": "Some of these results are doubtful; see the notes after them.", "values": {"magnetic_order": "antiferromagnetic", "kind_of_order_is_decided_in_this_method": true, "net_moment_μB_per_formula_unit": 0.0, "site_moments_μB": {"Os": [0.7, -0.7], "O": [0.19, -0.19]}, "with_spin_orbit": {"sizes_of_spin_moments_μB": {"Os": 0.68, "O": 0.18}}, "without_it_on_the_same_k_points": {"sizes_of_spin_moments_μB": {"Os": 0.7, "O": 0.19}}, "list_of_orders": [{"order": "the ground state's order (spins opposed in all of the Os–Os pairs at 5.34 Å and none at 6.59 Å)", "energy_meV_per_magnetic_atom": -1.5}, {"order": "spins opposed in 1/3 of the Os–Os pairs at 5.34 Å and 2/3 at 6.59 Å", "energy_meV_per_magnetic_atom": -1.2}, {"order": "spins opposed in half of the Os–Os pairs at 5.34 Å and 2/3 at 6.59 Å", "energy_meV_per_magnetic_atom": -0.9}, {"order": "spins opposed in half of the Os–Os pairs at 5.34 Å and none at 6.59 Å", "energy_meV_per_magnetic_atom": -0.9}, {"order": "parallel spins", "energy_meV_per_magnetic_atom": 0}]}, "structure": {"cell": {"a": 6.592, "c": 7.493}, "sites": [["Rb", "2b", 0, 0, 0], ["Rb", "2c", "1/3", "2/3", 0.25], ["Os", "2d", "2/3", "1/3", 0.25], ["O", "6h", 0.365, 0.1144, 0.25]], "relaxed_in": "r²SCAN+rVV10", "starting_structure": "a calculated one, made by putting other elements into a structure from the Materials Project or the Crystallography Open Database and relaxing it with the learned potential PET-OMat"}, "ground_state": {"method": "r²SCAN+rVV10", "program": "dft", "energy_above_hull_meV_per_atom": 64}, "notes_on_the_results": {"notes": ["By their coarse meshes of k-points, the list's energies can be several meV off.", "Spins are opposed in all of the Os–Os pairs at 5.34 Å and in none at 6.59 Å. The spins form alternating (001) layers, 3.7 Å apart.", "This is the lowest state found from seven collinear starts. The list's distances and energies, per Os, are from rougher runs with fewer k-points, on the structure relaxed from parallel spins. With the full k-points, and relaxed only where that promised a gain, this state lies 1.5 meV per Os below parallel spins. Relaxing this order promised next to no gain, so its structure is the one to which the parallel start relaxed. The list leaves out further states, from −0.3 up."]}}